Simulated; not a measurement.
{"formula": "C4H4CdCl2N6", "space_group": "C2/c", "property": "band gap", "method": {"name": "HSE06, without phonons or spin–orbit coupling, but for the values that name the coupling", "program": "dft"}, "structure": {"cell": {"a": 21.226, "b": 6.269, "c": 13.73, "beta": 105.35}, "sites": [["Cd", "8f", 0.0007, 0.3386, 0.3932], ["C", "8f", 0.1141, 0.0198, 0.7204], ["C", "8f", 0.1216, 0.0088, 0.3825], ["C", "8f", 0.1797, 0.4693, 0.8125], ["C", "8f", 0.2447, 0.2619, 0.1172], ["N", "8f", 0.0744, 0.1303, 0.2328], ["N", "8f", 0.0794, 0.1485, 0.3343], ["N", "8f", 0.1452, 0.0977, 0.8132], ["N", "8f", 0.1906, 0.2576, 0.8337], ["N", "8f", 0.2181, 0.073, 0.1081], ["N", "8f", 0.2341, 0.4261, 0.3466], ["H", "8f", 0.1214, 0.0769, 0.6502], ["H", "8f", 0.1372, 0.0207, 0.963], ["H", "8f", 0.1323, 0.47, 0.2728], ["H", "8f", 0.221, 0.4122, 0.092], ["Cl", "4a", 0, 0, 0], ["Cl", "4e", 0, 0.6125, 0.25], ["Cl", "8f", 0.0932, 0.4967, 0.5409]], "relaxed_in": "r²SCAN+rVV10", "starting_structure": "a measured one from the Crystallography Open Database"}, "values": {"band_gap_eV": 5.46, "gap_type": "direct", "valence_top_at": "Γ", "conduction_bottom_at": "Γ", "least_direct_gap_eV": 5.46, "band_gap_with_spin_orbit_eV": 5.45}, "ground_state": {"method": "r²SCAN+rVV10", "program": "dft", "energy_above_hull_meV_per_atom": 323, "band_gap_eV": 4.44, "magnetic_order": "none"}, "notes_on_the_results": {"notes": ["The gap with spin–orbit coupling is HSE06's, less the 0.01 eV that the coupling takes from the gap in r²SCAN on this structure."], "on_the_method": {"known_error": "In our tests on ten ionic halides to which it gave 4 to 6 eV, HSE06 was 1.1 to 2.6 eV narrower than the measured band gap."}}, "run_times": {"this_property": ["HSE06 single point with band energies (68 atoms, 9 k-points, bands at 5 k-points): 37 s on 32 vCPUs (AMD EPYC).", "r²SCAN single point (68 atoms, 12 k-points): 17 s on 4 vCPUs (AMD EPYC).", "r²SCAN single point (68 atoms, 60 k-points): 3 s on one H100 GPU.", "r²SCAN single point with band energies, 2 runs (68 atoms, 12 k-points): 10 s (bands at 10 k-points) and 21 s (bands at 36 k-points) on 16 vCPUs (AMD EPYC).", "r²SCAN+SOC single point with band energies (68 atoms, 12 k-points, with a search for the band edges over many further k-points): 47 s on 16 vCPUs (AMD EPYC).", "Together these used 42 vCPU-minutes and 3 s of an H100.", "Of these, the runs added for a study of the band edges with spin–orbit coupling (methods run: r²SCAN, r²SCAN+SOC) used 22 vCPU-minutes and 3 s of an H100.", "A calculation may also rest on runs that weren't added for it."]}}